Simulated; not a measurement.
{"formula": "LaMgZnGe2", "space_group": "I-4m2", "property": "orbital make-up of the electronic states", "method": {"name": "r²SCAN, with Löwdin's projections of the states", "program": "our DFT code", "known_error": "In our tests on 61 crystals, our DFT code and VASP agreed within 0.05 eV on a centre and 1 point on a share nine times in ten, but another choice of orbitals often changes a share by 10 to 60% of itself, and typically moves a centre by 0.1 eV, or by 0.3 for an early metal's d and 0.7 for a metal's p."}, "notes": ["Our DFT code projects the states on free atoms' orbitals, made orthogonal by Löwdin's method, and our own script averages over energy, so counts and shares are approximate.", "A shell's centre is the mean energy of the middle 80% of its filled states, over all its element's atoms, and its marks are the means around their 10% and 90% points. Its count includes its share of the bonds, so a formally empty shell has one too.", "In our tests against measurement (in arXiv:1505.05245 and arXiv:2007.11150), r²SCAN put the d states of Zn and Cd 1.6 to 3.2 eV too high.", "Energies are from the Fermi level, and states are counted down to −12 eV, or −17 for La 5d, Zn 3d, Ge 4s and Ge 4p. A shell may have gaps between its marks, so its centre is a mean and needn't be a level. Weight in a distant band can pull a mark far out, and the centre too.", "Densities of states are of both spins, and are converged to about 5%, except beside narrow peaks and in dips. Those at the Fermi level are averaged over about 0.1 eV, so beside a steep edge they take in its tail.", "The rest of the states lies in shells that aren't named, such as most elements' outer s, or in no orbital, as between the atoms. Most metals' empty p shells aren't projected on, so their neighbours' counts and shares take in part of that weight.", "The d shell of La is wide enough to take in part of the neighbours' states, so its weight in the filled states and at the Fermi level can be too high.", "The f shell of La is empty in the free atom, so its count is mixed in from other states, and its weight in the filled states and at the Fermi level depends much on the projection."], "structure": {"cell": {"a": 4.266, "c": 11.551}, "sites": [["La", "2a", 0, 0, 0], ["Mg", "2c", 0, 0.5, 0.25], ["Zn", "2d", 0, 0.5, 0.75], ["Ge", "4e", 0, 0, 0.3875]], "relaxed_in": "r²SCAN", "starting_structure": "a calculated one from the Alexandria database"}, "values": {"filled_shells": {"La 5d": {"electrons_per_atom": 2.3, "centre_eV": -2.46, "lower_mark_eV": -8.0, "upper_mark_eV": -0.3}, "La 4f": {"electrons_per_atom": 0.2, "centre_eV": -1.45, "lower_mark_eV": -5.0, "upper_mark_eV": -0.1}, "Zn 3d": {"electrons_per_atom": 10.0, "centre_eV": -7.61, "lower_mark_eV": -7.9, "upper_mark_eV": -7.4}, "Ge 4s": {"electrons_per_atom": 1.5, "centre_eV": -8.71, "lower_mark_eV": -10.3, "upper_mark_eV": -3.5}, "Ge 4p": {"electrons_per_atom": 3.5, "centre_eV": -2.84, "lower_mark_eV": -6.1, "upper_mark_eV": -0.8}}, "states_at_the_fermi_level_per_eV_per_atom": 0.41, "mean_states_per_eV_per_atom_in_ranges_from_the_fermi_level": {"−1.5 to 0 eV": 0.34, "−0.3 to 0 eV": 0.47, "0 to 0.3 eV": 0.3, "0 to 1.5 eV": 0.35}, "shares_at_the_fermi_level_percent": {"La 5d": 38, "Ge 4p": 36, "La 4f": 6, "Ge 4s": 5, "Zn 3d": 1, "the rest": 14}, "states_at_the_fermi_level_per_eV_per_atom_of_its_element": {"La 5d": 0.77, "La 4f": 0.12, "Zn 3d": 0.014, "Ge 4s": 0.055, "Ge 4p": 0.36}}, "ground_state": {"method": "r²SCAN", "program": "our DFT code", "energy_above_hull_meV_per_atom": 26, "magnetic_order": "none"}, "notes_on_the_results": {"notes": ["Within 1.5 eV of the Fermi level the density of states, per eV and atom and averaged over about 0.1 eV, is highest (0.88) at the upper end of that range. Within 1.5 eV of the Fermi level it is lowest (0.20) at +0.35 eV."]}, "run_times": {"this_property": ["Our DFT code, r²SCAN single point with density of states (5 atoms, 9×9×9 k-mesh, 16×16×16 k-mesh for the density of states): 52 s on 4 vCPUs (AMD EPYC)."]}}